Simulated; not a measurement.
{"formula": "La12Ni6In", "space_group": "Im-3", "property": "electric field gradients and quadrupole couplings", "method": {"name": "r²SCAN", "program": "our DFT code", "known_error": "In our tests on 74 crystals, 83 quadrupole couplings of various elements lay typically 10% from the measured ones, and within 25% four times in five, though small ones can be far off."}, "notes": ["The gradients are for atoms at rest. Vzz is the tensor's principal value of largest size. A coupling is the size of eQVzz/h, for the isotope's tabulated quadrupole moment Q (Stone, IAEA, INDC(NDS)-0833, 2021).", "Spin–orbit coupling is left out, which can move the gradients at and beside In. In our tests it moved some heavy elements' by next to nothing, and Bi's in Bi₂Se₃ by over half.", "The gradient at Ni is less sure than the known error says. In our repeats of gradients over 0.3 × 10²¹ V/m² that passed our other checks, our DFT code's and VASP's sizes differed by over a quarter at 17 of 48 sites of Ni and 12 of 44 of Ir, against 4% of all others."], "caution": "Some of these results are doubtful; see the notes after them.", "structure": {"cell": {"a": 10.226}, "sites": [["La", "24g", 0, 0.182, 0.3116], ["Ni", "12e", 0.1251, 0, 0.5], ["In", "2a", 0, 0, 0]], "relaxed_in": "r²SCAN", "starting_structure": "a calculated one from the Alexandria database"}, "values": {"sites": {"La": {"Vzz_1e21_V_per_m2": -5.77, "asymmetry": 0.67, "Vzz_axis": "at 73° to its shortest bond (to Ni)", "isotope": "139La", "quadrupole_coupling_size_MHz": 28.8, "highest_NQR_line_MHz": 5.87}, "Ni": {"Vzz_1e21_V_per_m2": 6.91, "asymmetry": 0.54, "isotope": "61Ni", "quadrupole_coupling_size_MHz": 27.1, "highest_NQR_line_MHz": 14.2}, "In": {"Vzz_1e21_V_per_m2": 0.0}}}, "ground_state": {"method": "r²SCAN", "program": "our DFT code", "energy_above_hull_meV_per_atom": 0, "magnetic_order": "none"}, "notes_on_the_results": {"notes": ["At Ni, a coarser mesh of k-points may change the gradient by up to a quarter, or by 0.04 × 10²¹ V/m² where it is small."]}, "run_times": {"this_property": ["Our DFT code, r²SCAN single point with electric field gradients, 2 runs (19 atoms): 17 s (8×8×8 k-mesh) and 19 s (6×6×6 k-mesh) on 16 vCPUs."]}}